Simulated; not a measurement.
{"formula": "YGa6Al5", "space_group": "Cmmm", "property": "electric field gradients and quadrupole couplings", "method": {"name": "r²SCAN", "program": "dft", "known_error": "In our tests on 74 crystals, 83 quadrupole couplings of various elements lay typically 10% from the measured ones, and within 25% four times in five, though small ones can be far off."}, "notes": ["The gradients are for atoms at rest. Vzz is the tensor's principal value of largest size. A coupling is the size of eQVzz/h, for the isotope's tabulated quadrupole moment Q (Stone, IAEA, INDC(NDS)-0833, 2021). A site's number counts its element's sites in the structure's order."], "caution": "Some of these results are doubtful; see the notes after them.", "structure": {"cell": {"a": 4.258, "b": 11.812, "c": 8.424}, "sites": [["Y", "2a", 0, 0, 0], ["Ga", "4l", 0, 0.5, 0.2618], ["Ga", "8n", 0, 0.1687, 0.2723], ["Al", "2d", 0, 0, 0.5], ["Al", "4i", 0, 0.3131, 0], ["Al", "4j", 0, 0.3367, 0.5]], "relaxed_in": "r²SCAN", "starting_structure": "a calculated one from the Alexandria database"}, "values": {"sites": {"Y": {"Vzz_1e21_V_per_m2": null}, "Ga1": {"Vzz_1e21_V_per_m2": -4.74, "asymmetry": 0.62, "isotope": "69Ga", "quadrupole_coupling_size_MHz": 19.6, "highest_NQR_line_MHz": 10.4}, "Ga2": {"Vzz_1e21_V_per_m2": 3.52, "asymmetry": 0.82, "isotope": "69Ga", "quadrupole_coupling_size_MHz": 14.5, "highest_NQR_line_MHz": 8.04}, "Al1": {"Vzz_1e21_V_per_m2": 1.2, "asymmetry": 0.79, "Vzz_axis": "along c", "isotope": "27Al", "quadrupole_coupling_size_MHz": 4.24, "highest_NQR_line_MHz": 1.16}, "Al2": {"Vzz_1e21_V_per_m2": 2.53, "asymmetry": 0.31, "Vzz_axis": "along c", "isotope": "27Al", "quadrupole_coupling_size_MHz": 8.95, "highest_NQR_line_MHz": 2.64}, "Al3": {"Vzz_1e21_V_per_m2": 0.41, "asymmetry": 0.12, "Vzz_axis": "along a", "isotope": "27Al", "quadrupole_coupling_size_MHz": 1.46, "highest_NQR_line_MHz": 0.438}}}, "ground_state": {"method": "r²SCAN", "program": "dft", "energy_above_hull_meV_per_atom": 141, "magnetic_order": "none"}, "notes_on_the_results": {"notes": ["In 10²¹ V/m², Vzz comes out as +0.52 (asymmetry 0.51) at Y. That isn't given as a value, since it changes much with the k-points.", "At Al3, a coarser mesh of k-points changes the gradient by 10%.", "By Löwdin's projections, Al1's p orbital along the axis of Vzz holds 0.55 electrons, and the two across it 0.62 each on average; Al2's p orbital along the axis of Vzz holds 0.55 electrons, and the two across it 0.70 each on average; Al3's p orbital along the axis of Vzz holds 0.63 electrons, and the two across it 0.64 each on average. These counts move charge from anions to cations, so they compare only between sites with like neighbours, and to about 0.03 electron. In our tests an imbalance of under 0.2 electron followed the gradient poorly.", "At Ga1 and Ga2, a coarser mesh of k-points may change the gradient by up to a quarter, or by 0.04 × 10²¹ V/m² where it is small.", "Where the asymmetry is near 1, Vzz's sign and axis say little.", "The remaining notes are on the crystal's structure and ground state.", "The crystal's relaxation began in space group C2/m with 12 atoms in the primitive cell, and ended within 0.03 Å of the higher symmetry of space group Cmmm."]}, "run_times": {"this_property": ["r²SCAN single point with electric field gradients, 2 runs (12 atoms): 13 s (432 k-points) and 17 s (864 k-points) on 16 vCPUs (AMD EPYC).", "r²SCAN single point (12 atoms, 432 k-points): 15 s on 16 vCPUs (Intel Xeon).", "Together these used 12 vCPU-minutes."]}}